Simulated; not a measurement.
{"material": "WN on CdS(0001)", "family": "metallic compounds on III–V and II–VI semiconductors", "design": {"semiconductor": "CdS", "face": "(0001)", "contact": "WN"}, "name": "WN on CdS(0001)", "semiconductor": "CdS", "semiconductor_face": "(0001)", "contact": "WN", "contact_structure": "WC type", "contact_space_group": "P-6m2", "spin": "none, so any magnetic order is left out", "terminating_element": null, "segregated_element": null, "method": "Periodic cells of alternating semiconductor and contact, each with two interfaces and its own orientation of the contact, which takes the strain. The learned potential PET-MAD chose each cell's endings and arrangement. Our DFT code then relaxed all but the semiconductor's middle in r²SCAN (PAW, 480 eV). A barrier joins r²SCAN's Fermi level to the bulk's HSE06 band edges through the electrostatic potential in that middle, with spin–orbit coupling in the valence edge. It is the named face's, and the interface energy is the mean of that face's and the opposite one's. The interface energy is against the bulk semiconductor and the strained contact, whose strain energy is the learned potential's, at the chemical potentials given, which are in the middle of any range that is left free, and against the pure element for any added atoms. That with no reservoir has each cell at the potentials that favour it least, of those that the two crystals allow. A relaxation has settled once its forces are under 0.12 eV/Å and the next step promises under 0.03 eV, or once they are under 0.35 eV/Å and two steps have gained under 0.03 eV.", "check_against_measurements": {"summary": "This method failed its comparison with measurements on such contacts. Against 47 published barriers of cleanly laid contacts on III–V crystals, nearly all pure metals and two on an antimony-covered face, it was 0.30 eV off (root mean square), and 0.19 eV too low on average. The difference between two contacts on one crystal was 0.22 eV off, which is worse than the 0.17 eV of predicting none, though the difference between two semiconductors under one metal did beat that. These compounds, the ordered alloys and interface energies are unchecked. So these values are this method's, and aren't known to be a real contact's.", "properties": {}}, "notes": ["on this polar face the barrier is rough, as the potential's slope in the semiconductor's middle is followed in a straight line to the face", "every interface is clean and at 0 K; the search lets the outer 3 to 4 Å of each crystal mix, which for a reactive metal can take up most or all of the contact, as that may be only 11 Å thick", "the search is short and can miss the lowest arrangement, and the barriers have no image lowering or band bending", "the k-mesh is shifted to leave out the zone's centre, so states at a band's very edge aren't sampled; a negative barrier means that the Fermi level lies in the band, and its size is rough", "VASP supplied the band edges' small steps from the k-mesh to the true extrema, and the spin–orbit shift", "the search could add or remove outer atoms, so the element that meets the contact needn't be the one that usually ends this face", "the comparison with measurements above has no II–VI crystal; in a separate one, electron barriers on ZnS, ZnTe and CdTe were nearly 0.4 eV too low"], "caution": "Some of these results are doubtful; see the notes after them.", "electron_barrier_eV": 0.75, "hole_barrier_eV": 1.42, "hse06_band_gap_eV": 2.16, "interface_energy_J_per_m2": -0.67, "interface_energy_with_no_reservoir_J_per_m2": -0.11, "values_are": "means over the cells", "cells_without_a_result": 0, "barrier_standard_error_eV": 0.1, "barrier_standard_error_is": "from the 0.14 eV by which such a contact's cells usually scatter", "chemical_potentials_against_the_elements_eV": {"Cd": -0.81, "S": -0.81, "W": -0.16, "N": -0.16}, "cells": [{"contact_face": "(0001)", "contact_strains_percent": [-2.5, -2.5], "area_angstrom2": 60.2, "formula": "Cd32N45S28W36", "electron_barrier_eV": 0.68, "hole_barrier_eV": 1.49, "interface_energy_J_per_m2": -0.51, "rough_electron_barrier_at_the_opposite_face_eV": -0.13, "k_mesh": [4, 4, 1], "largest_force_eV_per_angstrom": 0.09, "relaxation_settled": true, "thickest_mixed_layer_angstrom": 0.0, "contact_atoms": 81, "contact_atoms_over_3.6_angstrom_from_the_semiconductors": 50, "structure_from_the_learned_potential": {"lattice_angstrom": [[8.341, 0.0, 0.0], [-4.17, 7.223, 0.0], [3.594, -2.024, 38.542]], "species": ["N", "N", "N", "N", "N", "N", "N", "N", "N", "W", "W", "W", "W", "W", "W", "W", "W", "W", "N", "N", "N", "N", "N", "N", "N", "N", "N", "Cd", "Cd", "Cd", "S", "S", "S", "S", "Cd", "Cd", "Cd", "Cd", "S", "S", "S", "S", "Cd", "Cd", "Cd", "Cd", "S", "S", "S", "S", "Cd", "Cd", "Cd", "Cd", "S", "S", "S", "S", "Cd", "Cd", "Cd", "Cd", "S", "S", "S", "S", "Cd", "Cd", "Cd", "Cd", "S", "S", "S", "S", "Cd", "Cd", "Cd", "Cd", "S", "S", "S", "S", "Cd", "Cd", "Cd", "Cd", "Cd", "N", "N", "N", "N", "N", "N", "N", "N", "N", "W", "W", "W", "W", "W", "W", "W", "W", "W", "N", "N", "N", "N", "N", "N", "N", "N", "N", "W", "W", "W", "W", "W", "W", "W", "W", "W", "N", "N", "N", "N", "N", "N", "N", "N", "N", "W", "W", "W", "W", "W", "W", "W", "W", "W"], "cartesian_positions_angstrom": [[4.091, 6.797, -15.451], [2.704, 4.377, -15.445], [5.477, 4.377, -15.448], [1.304, 6.79, -15.444], [-1.463, 6.79, -15.441], [-0.079, 4.389, -15.441], [6.877, 1.975, -15.439], [1.306, 1.975, -15.437], [4.091, 1.981, -15.432], [4.093, 5.189, -13.976], [6.868, 0.37, -13.969], [1.318, 0.369, -13.965], [1.318, 5.186, -13.962], [-1.474, 5.186, -13.962], [4.093, 0.382, -13.951], [2.697, 2.776, -13.944], [-0.078, 2.789, -13.952], [5.489, 2.776, -13.947], [4.092, 6.794, -12.738], [2.721, 4.385, -12.718], [1.31, 6.787, -12.717], [5.464, 4.383, -12.717], [-1.464, 6.786, -12.715], [1.291, 1.967, -12.699], [6.894, 1.966, -12.701], [-0.078, 4.412, -12.699], [4.094, 2.0, -12.691], [-0.076, 1.112, -11.034], [-0.075, 5.996, -11.022], [4.1, 3.613, -10.948], [6.156, 3.593, -9.102], [2.157, 3.589, -9.076], [-0.02, 7.087, -8.815], [-0.02, 0.087, -8.796], [2.122, 5.918, -8.031], [-2.162, 5.91, -8.027], [-0.027, 2.554, -8.026], [4.165, 2.346, -8.001], [2.085, 6.019, -5.5], [4.17, 2.408, -5.5], [-2.085, 6.019, -5.5], [0.0, 2.408, -5.5], [0.0, 0.0, -4.666], [-2.085, 3.612, -4.666], [4.17, 0.0, -4.666], [2.085, 3.612, -4.666], [0.0, 0.0, -2.112], [-2.085, 3.612, -2.112], [4.17, 0.0, -2.112], [2.085, 3.612, -2.112], [2.085, 6.019, -1.277], [4.17, 2.408, -1.277], [-2.085, 6.019, -1.277], [0.0, 2.408, -1.277], [2.085, 6.019, 1.277], [4.17, 2.408, 1.277], [-2.085, 6.019, 1.277], [0.0, 2.408, 1.277], [0.0, 0.0, 2.112], [-2.085, 3.612, 2.112], [4.17, 0.0, 2.112], [2.085, 3.612, 2.112], [0.0, 0.0, 4.666], [-2.085, 3.612, 4.666], [4.17, 0.0, 4.666], [2.085, 3.612, 4.666], [2.085, 6.019, 5.5], [4.17, 2.408, 5.5], [-2.085, 6.019, 5.5], [0.0, 2.408, 5.5], [2.104, 6.05, 8.039], [-0.024, 2.406, 8.052], [4.219, 2.362, 8.055], [-2.066, 5.996, 8.07], [2.11, 3.601, 8.656], [0.039, 0.007, 8.872], [0.014, 7.179, 8.949], [6.241, 3.612, 8.972], [2.153, 3.723, 11.232], [4.096, 7.084, 11.429], [4.067, 0.106, 11.489], [-1.88, 3.548, 11.512], [0.981, 1.889, 12.388], [-2.18, 5.967, 12.556], [4.183, 3.459, 12.635], [6.251, 0.992, 12.66], [0.83, 5.275, 12.678], [4.905, 4.772, 14.54], [0.745, 2.361, 14.54], [-0.626, 4.793, 14.549], [-2.049, 7.178, 14.546], [3.533, 2.38, 14.549], [2.121, 4.784, 14.568], [6.292, 2.343, 14.582], [0.77, 7.176, 14.598], [3.499, 7.202, 14.599], [3.522, 0.76, 15.781], [-0.65, 3.172, 15.782], [3.519, 5.582, 15.798], [2.133, 3.171, 15.799], [0.737, 0.757, 15.81], [-2.038, 5.574, 15.808], [4.915, 3.169, 15.827], [0.742, 5.58, 15.852], [6.302, 0.759, 15.872], [0.74, 2.367, 17.275], [3.519, 2.364, 17.283], [-2.037, 7.179, 17.285], [4.911, 4.776, 17.294], [-0.653, 4.77, 17.297], [2.135, 4.771, 17.299], [6.305, 2.371, 17.312], [3.525, 7.178, 17.319], [0.732, 7.183, 17.323], [0.745, 0.762, 18.73], [-0.645, 3.166, 18.724], [6.3, 0.761, 18.757], [-2.042, 5.576, 18.73], [4.907, 3.169, 18.735], [3.512, 0.762, 18.726], [3.522, 5.57, 18.734], [2.128, 3.163, 18.722], [0.738, 5.571, 18.747], [-2.044, 7.178, 20.2], [0.738, 2.362, 20.199], [3.519, 7.178, 20.202], [-0.654, 4.77, 20.202], [6.297, 2.364, 20.204], [0.735, 7.178, 20.205], [4.908, 4.77, 20.201], [3.516, 2.363, 20.198], [2.127, 4.768, 20.201], [0.735, 0.753, 21.666], [-0.654, 3.161, 21.654], [6.296, 0.753, 21.675], [-2.046, 5.573, 21.659], [4.904, 3.162, 21.663], [3.515, 0.757, 21.663], [3.515, 5.573, 21.664], [2.126, 3.162, 21.659], [0.737, 5.573, 21.666]]}, "structure_relaxed_in_r2scan": {"lattice_angstrom": [[8.341, 0.0, 0.0], [-4.17, 7.223, 0.0], [3.607, -2.056, 38.549]], "species": ["N", "N", "N", "N", "N", "N", "N", "N", "N", "W", "W", "W", "W", "W", "W", "W", "W", "W", "N", "N", "N", "N", "N", "N", "N", "N", "N", "Cd", "Cd", "Cd", "S", "S", "S", "S", "Cd", "Cd", "Cd", "Cd", "S", "S", "S", "S", "Cd", "Cd", "Cd", "Cd", "S", "S", "S", "S", "Cd", "Cd", "Cd", "Cd", "S", "S", "S", "S", "Cd", "Cd", "Cd", "Cd", "S", "S", "S", "S", "Cd", "Cd", "Cd", "Cd", "S", "S", "S", "S", "Cd", "Cd", "Cd", "Cd", "S", "S", "S", "S", "Cd", "Cd", "Cd", "Cd", "Cd", "N", "N", "N", "N", "N", "N", "N", "N", "N", "W", "W", "W", "W", "W", "W", "W", "W", "W", "N", "N", "N", "N", "N", "N", "N", "N", "N", "W", "W", "W", "W", "W", "W", "W", "W", "W", "N", "N", "N", "N", "N", "N", "N", "N", "N", "W", "W", "W", "W", "W", "W", "W", "W", "W"], "cartesian_positions_angstrom": [[4.091, 6.806, -15.438], [2.702, 4.391, -15.429], [5.476, 4.393, -15.442], [1.305, 6.805, -15.438], [-1.466, 6.803, -15.425], [-0.078, 4.397, -15.422], [6.874, 1.989, -15.423], [1.305, 1.994, -15.434], [4.092, 1.991, -15.415], [4.098, 5.201, -13.985], [6.864, 0.375, -13.977], [1.323, 0.378, -13.972], [1.324, 5.194, -13.968], [-1.479, 5.19, -13.966], [4.097, 0.391, -13.965], [2.694, 2.782, -13.95], [-0.072, 2.8, -13.963], [5.494, 2.786, -13.954], [4.092, 6.802, -12.754], [2.719, 4.394, -12.734], [1.315, 6.796, -12.732], [5.467, 4.392, -12.727], [-1.466, 6.795, -12.733], [1.297, 1.975, -12.715], [6.892, 1.973, -12.72], [-0.076, 4.421, -12.715], [4.095, 2.003, -12.711], [-0.085, 1.124, -11.062], [-0.072, 6.013, -11.055], [4.099, 3.616, -10.994], [6.15, 3.583, -9.083], [2.187, 3.582, -9.059], [-0.012, 7.059, -8.816], [-0.012, 0.104, -8.808], [2.146, 5.922, -8.047], [-2.172, 5.912, -8.045], [-0.016, 2.568, -8.044], [4.173, 2.316, -8.012], [2.085, 6.019, -5.5], [4.17, 2.408, -5.5], [-2.085, 6.019, -5.5], [0.0, 2.408, -5.5], [0.0, 0.0, -4.666], [-2.085, 3.612, -4.666], [4.17, 0.0, -4.666], [2.085, 3.612, -4.666], [0.0, 0.0, -2.112], [-2.085, 3.612, -2.112], [4.17, 0.0, -2.112], [2.085, 3.612, -2.112], [2.085, 6.019, -1.277], [4.17, 2.408, -1.277], [-2.085, 6.019, -1.277], [0.0, 2.408, -1.277], [2.085, 6.019, 1.277], [4.17, 2.408, 1.277], [-2.085, 6.019, 1.277], [0.0, 2.408, 1.277], [0.0, 0.0, 2.112], [-2.085, 3.612, 2.112], [4.17, 0.0, 2.112], [2.085, 3.612, 2.112], [0.0, 0.0, 4.666], [-2.085, 3.612, 4.666], [4.17, 0.0, 4.666], [2.085, 3.612, 4.666], [2.085, 6.019, 5.5], [4.17, 2.408, 5.5], [-2.085, 6.019, 5.5], [0.0, 2.408, 5.5], [2.087, 6.068, 8.028], [-0.032, 2.451, 8.041], [4.223, 2.4, 8.05], [-2.076, 6.036, 8.058], [2.112, 3.621, 8.695], [0.019, 0.042, 8.85], [0.009, 7.215, 8.963], [6.241, 3.657, 9.004], [2.127, 3.783, 11.25], [4.031, 7.192, 11.397], [4.04, 0.152, 11.487], [-1.904, 3.662, 11.54], [0.78, 2.054, 12.381], [-2.282, 6.102, 12.542], [4.144, 3.429, 12.66], [6.189, 0.996, 12.699], [0.734, 5.29, 12.716], [4.916, 4.744, 14.557], [0.749, 2.334, 14.557], [-0.613, 4.754, 14.57], [-2.029, 7.145, 14.556], [3.548, 2.345, 14.56], [2.136, 4.758, 14.583], [6.314, 2.311, 14.592], [0.781, 7.149, 14.61], [3.514, 7.163, 14.611], [3.537, 0.733, 15.774], [-0.638, 3.142, 15.786], [3.532, 5.554, 15.796], [2.152, 3.142, 15.803], [0.754, 0.722, 15.811], [-2.019, 5.54, 15.807], [4.935, 3.136, 15.83], [0.759, 5.55, 15.866], [6.322, 0.728, 15.884], [0.756, 2.338, 17.247], [3.528, 2.336, 17.271], [-2.024, 7.155, 17.266], [4.926, 4.749, 17.261], [-0.649, 4.742, 17.285], [2.151, 4.746, 17.287], [6.318, 2.353, 17.297], [3.542, 7.148, 17.302], [0.74, 7.161, 17.296], [0.758, 0.768, 18.739], [-0.606, 3.124, 18.71], [6.285, 0.731, 18.759], [-2.065, 5.545, 18.733], [4.914, 3.181, 18.741], [3.54, 0.724, 18.714], [3.562, 5.529, 18.721], [2.111, 3.132, 18.735], [0.748, 5.577, 18.752], [-2.047, 7.164, 20.201], [0.735, 2.345, 20.223], [3.515, 7.171, 20.191], [-0.654, 4.764, 20.181], [6.296, 2.348, 20.182], [0.73, 7.165, 20.199], [4.901, 4.758, 20.231], [3.512, 2.359, 20.198], [2.126, 4.757, 20.192], [0.743, 0.706, 21.679], [-0.673, 3.16, 21.643], [6.333, 0.747, 21.686], [-2.006, 5.567, 21.668], [4.916, 3.112, 21.674], [3.497, 0.755, 21.648], [3.493, 5.575, 21.654], [2.162, 3.158, 21.674], [0.749, 5.526, 21.68]]}}, {"contact_face": "(10-11)", "contact_strains_percent": [-2.5, -5.1], "area_angstrom2": 60.2, "formula": "Cd28N42S32W39", "electron_barrier_eV": 0.82, "hole_barrier_eV": 1.35, "interface_energy_J_per_m2": -0.83, "rough_electron_barrier_at_the_opposite_face_eV": 0.54, "k_mesh": [4, 4, 1], "largest_force_eV_per_angstrom": 0.32, "relaxation_settled": false, "thickest_mixed_layer_angstrom": 0.0, "contact_atoms": 81, "contact_atoms_over_3.6_angstrom_from_the_semiconductors": 58, "structure_from_the_learned_potential": {"lattice_angstrom": [[0.0, 7.223, 0.0], [-8.341, 0.0, 0.0], [-2.161, -2.337, 39.313]], "species": ["N", "N", "N", "N", "N", "N", "W", "W", "W", "W", "W", "W", "N", "N", "N", "N", "N", "N", "W", "W", "W", "Cd", "S", "S", "S", "S", "Cd", "Cd", "Cd", "S", "S", "S", "S", "Cd", "Cd", "Cd", "Cd", "S", "S", "S", "S", "Cd", "Cd", "Cd", "Cd", "S", "S", "S", "S", "Cd", "Cd", "Cd", "Cd", "S", "S", "S", "S", "Cd", "Cd", "Cd", "Cd", "S", "S", "S", "S", "Cd", "Cd", "Cd", "Cd", "S", "S", "S", "S", "Cd", "Cd", "Cd", "Cd", "S", "S", "S", "S", "W", "W", "N", "N", "N", "N", "N", "N", "W", "W", "W", "W", "N", "N", "N", "N", "N", "N", "W", "W", "W", "W", "W", "W", "N", "N", "N", "N", "N", "N", "W", "W", "W", "W", "W", "W", "N", "N", "N", "N", "N", "N", "W", "W", "W", "W", "W", "W", "N", "N", "N", "N", "N", "N", "W", "W", "W", "W", "W", "W"], "cartesian_positions_angstrom": [[-3.739, 2.212, -16.712], [-5.134, 5.81, -16.69], [-2.346, 5.779, -16.71], [-0.974, 2.163, -16.696], [-6.509, 2.135, -16.638], [-7.903, 5.796, -16.669], [-3.723, 0.152, -16.333], [-7.904, 3.698, -16.334], [-0.954, 0.087, -16.27], [-2.365, 3.764, -16.234], [-5.163, 3.776, -16.176], [-6.485, 0.139, -16.069], [-6.588, 4.263, -14.873], [-2.351, 0.659, -14.829], [-0.894, 4.124, -14.824], [-4.965, 0.59, -14.791], [-3.76, 4.158, -14.751], [-7.983, 0.467, -14.7], [-0.92, 2.139, -14.417], [-3.709, 2.197, -14.342], [-7.894, 5.65, -14.336], [-3.944, 6.074, -13.451], [-1.51, 5.923, -12.528], [-6.427, 5.981, -12.413], [-0.126, 2.363, -12.196], [-4.108, 2.407, -12.096], [-6.288, 3.626, -11.439], [-2.059, 3.803, -11.263], [-8.282, 0.061, -11.08], [-4.177, 7.218, -9.134], [-6.262, 3.621, -8.93], [-2.134, 3.658, -8.802], [-8.32, 7.229, -8.66], [-4.21, 2.264, -8.078], [-6.086, 6.052, -8.041], [-0.012, 2.488, -8.03], [-2.24, 6.122, -8.029], [-6.256, 6.019, -5.5], [-8.341, 2.408, -5.5], [-2.085, 6.019, -5.5], [-4.17, 2.408, -5.5], [-4.17, 7.223, -4.666], [-6.256, 3.612, -4.666], [0.0, 0.0, -4.666], [-2.085, 3.612, -4.666], [-4.17, 7.223, -2.112], [-6.256, 3.612, -2.112], [0.0, 0.0, -2.112], [-2.085, 3.612, -2.112], [-6.256, 6.019, -1.277], [-8.341, 2.408, -1.277], [-2.085, 6.019, -1.277], [-4.17, 2.408, -1.277], [-6.256, 6.019, 1.277], [-8.341, 2.408, 1.277], [-2.085, 6.019, 1.277], [-4.17, 2.408, 1.277], [-4.17, 7.223, 2.112], [-6.256, 3.612, 2.112], [0.0, 0.0, 2.112], [-2.085, 3.612, 2.112], [-4.17, 7.223, 4.666], [-6.256, 3.612, 4.666], [0.0, 0.0, 4.666], [-2.085, 3.612, 4.666], [-6.256, 6.019, 5.5], [-8.341, 2.408, 5.5], [-2.085, 6.019, 5.5], [-4.17, 2.408, 5.5], [-1.922, 6.015, 8.01], [-0.155, 2.401, 8.012], [-6.136, 6.019, 8.097], [-4.282, 2.406, 8.096], [-3.986, 7.226, 8.843], [-6.433, 3.616, 8.841], [-2.224, 3.677, 8.953], [-8.194, 0.063, 8.962], [-2.072, 1.89, 10.949], [0.004, 5.495, 10.954], [-3.498, 5.575, 10.965], [-6.911, 1.969, 10.965], [-0.345, 1.717, 12.532], [-1.726, 5.33, 12.537], [-4.522, 0.384, 13.015], [-5.89, 3.996, 13.018], [-1.68, 0.196, 13.046], [-0.391, 3.807, 13.055], [-3.08, 3.925, 13.085], [-7.331, 0.315, 13.089], [-4.469, 5.469, 13.191], [-5.943, 1.859, 13.19], [-3.058, 1.806, 13.199], [-7.355, 5.418, 13.203], [-4.508, 2.387, 14.828], [-5.904, 5.999, 14.83], [-3.154, 6.003, 14.908], [-7.255, 2.392, 14.914], [-0.307, 5.964, 14.931], [-1.764, 2.354, 14.935], [-1.711, 0.246, 15.088], [-0.36, 3.856, 15.096], [-4.516, 0.331, 15.123], [-5.894, 3.941, 15.126], [-3.104, 3.921, 15.14], [-7.307, 0.311, 15.14], [-0.34, 0.799, 16.709], [-7.266, 4.437, 16.779], [-3.145, 0.821, 16.774], [-1.734, 4.41, 16.721], [-5.891, 0.825, 16.744], [-4.517, 4.432, 16.742], [-3.128, 5.986, 17.082], [-1.744, 2.343, 17.088], [-5.893, 5.993, 17.102], [-4.513, 2.377, 17.112], [-0.329, 5.966, 17.082], [-7.285, 2.371, 17.086], [-1.731, 6.496, 18.664], [-0.344, 2.877, 18.656], [-4.508, 6.512, 18.708], [-3.123, 2.898, 18.719], [-7.287, 6.513, 18.678], [-5.898, 2.895, 18.712], [-4.508, 4.458, 19.102], [-3.112, 0.838, 19.086], [-7.291, 4.46, 19.056], [-5.905, 0.841, 19.103], [-1.732, 4.447, 19.055], [-0.341, 0.84, 19.088], [-3.109, 4.996, 20.707], [-1.713, 1.378, 20.72], [-5.913, 4.997, 20.673], [-4.512, 1.389, 20.683], [-0.334, 4.98, 20.58], [-7.304, 1.389, 20.69], [-5.916, 2.933, 21.075], [-4.518, 6.558, 21.055], [-0.334, 2.973, 21.075], [-7.299, 6.553, 21.094], [-3.111, 2.93, 21.046], [-1.7, 6.505, 21.098]]}, "structure_relaxed_in_r2scan": {"lattice_angstrom": [[0.0, 7.223, 0.0], [-8.341, 0.0, 0.0], [-2.219, -2.171, 39.565]], "species": ["N", "N", "N", "N", "N", "N", "W", "W", "W", "W", "W", "W", "N", "N", "N", "N", "N", "N", "W", "W", "W", "Cd", "S", "S", "S", "S", "Cd", "Cd", "Cd", "S", "S", "S", "S", "Cd", "Cd", "Cd", "Cd", "S", "S", "S", "S", "Cd", "Cd", "Cd", "Cd", "S", "S", "S", "S", "Cd", "Cd", "Cd", "Cd", "S", "S", "S", "S", "Cd", "Cd", "Cd", "Cd", "S", "S", "S", "S", "Cd", "Cd", "Cd", "Cd", "S", "S", "S", "S", "Cd", "Cd", "Cd", "Cd", "S", "S", "S", "S", "W", "W", "N", "N", "N", "N", "N", "N", "W", "W", "W", "W", "N", "N", "N", "N", "N", "N", "W", "W", "W", "W", "W", "W", "N", "N", "N", "N", "N", "N", "W", "W", "W", "W", "W", "W", "N", "N", "N", "N", "N", "N", "W", "W", "W", "W", "W", "W", "N", "N", "N", "N", "N", "N", "W", "W", "W", "W", "W", "W"], "cartesian_positions_angstrom": [[-3.728, 2.276, -16.677], [-5.083, 5.88, -16.702], [-2.321, 5.853, -16.714], [-0.928, 2.241, -16.692], [-6.501, 2.191, -16.695], [-7.88, 5.875, -16.637], [-3.69, 0.195, -16.331], [-7.866, 3.752, -16.343], [-0.924, 0.134, -16.322], [-2.331, 3.829, -16.265], [-5.129, 3.834, -16.233], [-6.469, 0.187, -16.155], [-6.57, 4.271, -14.884], [-2.314, 0.724, -14.843], [-0.881, 4.167, -14.866], [-4.951, 0.615, -14.834], [-3.707, 4.173, -14.798], [-7.955, 0.484, -14.758], [-0.898, 2.181, -14.47], [-3.697, 2.235, -14.382], [-7.892, 5.691, -14.406], [-3.971, 6.077, -13.461], [-1.508, 5.909, -12.568], [-6.421, 6.009, -12.439], [-0.109, 2.354, -12.217], [-4.106, 2.372, -12.117], [-6.282, 3.642, -11.482], [-2.052, 3.782, -11.289], [-8.31, 0.065, -11.104], [-4.169, 7.209, -9.12], [-6.248, 3.614, -8.951], [-2.126, 3.645, -8.807], [-8.319, 7.22, -8.671], [-4.202, 2.262, -8.077], [-6.093, 6.041, -8.047], [0.005, 2.481, -8.031], [-2.225, 6.103, -8.03], [-6.256, 6.019, -5.5], [-8.341, 2.408, -5.5], [-2.085, 6.019, -5.5], [-4.17, 2.408, -5.5], [-4.17, 7.223, -4.666], [-6.256, 3.612, -4.666], [0.0, 0.0, -4.666], [-2.085, 3.612, -4.666], [-4.17, 7.223, -2.112], [-6.256, 3.612, -2.112], [0.0, 0.0, -2.112], [-2.085, 3.612, -2.112], [-6.256, 6.019, -1.277], [-8.341, 2.408, -1.277], [-2.085, 6.019, -1.277], [-4.17, 2.408, -1.277], [-6.256, 6.019, 1.277], [-8.341, 2.408, 1.277], [-2.085, 6.019, 1.277], [-4.17, 2.408, 1.277], [-4.17, 7.223, 2.112], [-6.256, 3.612, 2.112], [0.0, 0.0, 2.112], [-2.085, 3.612, 2.112], [-4.17, 7.223, 4.666], [-6.256, 3.612, 4.666], [0.0, 0.0, 4.666], [-2.085, 3.612, 4.666], [-6.256, 6.019, 5.5], [-8.341, 2.408, 5.5], [-2.085, 6.019, 5.5], [-4.17, 2.408, 5.5], [-1.943, 6.066, 8.012], [-0.158, 2.452, 8.008], [-6.143, 6.049, 8.091], [-4.293, 2.436, 8.086], [-4.005, 7.272, 8.891], [-6.432, 3.657, 8.874], [-2.238, 3.724, 8.94], [-8.2, 0.109, 8.944], [-2.102, 1.986, 10.964], [-0.008, 5.597, 10.979], [-3.537, 5.656, 10.987], [-6.894, 2.04, 10.97], [-0.362, 1.853, 12.54], [-1.74, 5.466, 12.568], [-4.527, 0.49, 13.049], [-5.909, 4.116, 13.054], [-1.703, 0.323, 13.121], [-0.403, 3.912, 13.124], [-3.09, 4.045, 13.133], [-7.353, 0.428, 13.125], [-4.474, 5.576, 13.228], [-5.968, 1.966, 13.213], [-3.061, 1.921, 13.229], [-7.38, 5.53, 13.239], [-4.532, 2.471, 14.747], [-5.923, 6.088, 14.827], [-3.144, 6.116, 14.946], [-7.317, 2.511, 14.921], [-0.367, 6.098, 14.968], [-1.776, 2.491, 15.008], [-1.746, 0.381, 15.181], [-0.383, 3.987, 15.172], [-4.534, 0.445, 15.132], [-5.916, 4.03, 15.147], [-3.14, 4.012, 15.174], [-7.334, 0.419, 15.155], [-0.365, 0.89, 16.733], [-7.279, 4.52, 16.776], [-3.211, 0.971, 16.852], [-1.79, 4.487, 16.753], [-5.902, 0.915, 16.631], [-4.556, 4.474, 16.728], [-3.162, 6.062, 17.103], [-1.79, 2.461, 17.156], [-5.901, 6.117, 17.105], [-4.622, 2.477, 17.344], [-0.344, 6.052, 17.107], [-7.301, 2.462, 17.08], [-1.72, 6.559, 18.603], [-0.32, 2.939, 18.592], [-4.519, 6.606, 18.569], [-3.141, 3.065, 19.034], [-7.282, 6.616, 18.587], [-5.865, 3.185, 19.263], [-4.482, 4.701, 19.328], [-3.115, 0.897, 19.114], [-7.333, 4.624, 19.245], [-5.919, 1.098, 19.442], [-1.661, 4.551, 19.184], [-0.294, 0.93, 19.205], [-3.176, 5.288, 20.978], [-1.727, 1.665, 21.046], [-5.938, 5.328, 20.977], [-4.568, 1.68, 21.116], [-0.362, 5.25, 20.802], [-7.344, 1.686, 21.057], [-5.933, 3.214, 21.339], [-4.539, 6.839, 21.324], [-0.37, 3.234, 21.328], [-7.36, 6.833, 21.338], [-3.128, 3.159, 21.256], [-1.755, 6.787, 21.312]]}}], "notes_on_the_results": {"notes": ["in cell 2 the two interfaces together are rich in the semiconductor's anions, as the search could choose among a face's endings and add atoms; a real contact with fewer to draw on could have another barrier", "the relaxation of cell 2 stopped before it had settled, so those values aren't a fully relaxed interface's", "a negative interface energy may mean that the two crystals gain by reacting, or may come from where a free chemical potential was put in its range. The barrier is that of the arrangements found, and another search could give a different one", "the search could add or remove atoms at the chemical potentials given, as if from a reservoir, and the interface energy includes what that gained; had the two crystals been their only source, with pure elements left over, the same cells would give −0.11 J/m², or less if those elements reacted in turn", "the calculated gap is 0.2 to 0.4 eV narrower than the measured one"]}, "run_times": ["structure search with the learned potential PET-MAD, 4 runs (109 to 172 atoms): 733 to 995 s each on 16 vCPUs (AMD EPYC).", "r²SCAN relaxation in our DFT code, 2 runs (141 atoms): 270 to 551 s each on 16 vCPUs (AMD EPYC).", "r²SCAN single point in our DFT code (141 atoms): 589 s on 16 vCPUs (AMD EPYC).", "r²SCAN single point in our DFT code (141 atoms): 324 s on 16 vCPUs (Intel Xeon)."]}